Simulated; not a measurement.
{"fragment": "NH2NH", "formula": "H3N2", "covered_by": "(CH3)3CN*, 5 in the cell, or 2.9 a nm²", "face": "Mo(110)", "about": "Part of a network of reactions for the thermal atomic layer deposition of Mo on itself. The slab was cut from the crystal at rev-vdW-DF2's lattice (a = 3.149 Å), and is 6.7 Å thick, with its lowest 50% of atoms held. In rev-vdW-DF2's tests of this slab with Cl, CO and an adatom, a finer k-mesh than the energies' moved an energy of adsorption by up to 0.03 eV (1.5%), a wider cell (where the site was the same) by 0.02 eV (0.8%), and more held layers by 0.02 eV (0.9%), where the percentages are of those energies' mean size. ", "method": "Plane-wave PAW DFT in our DFT code. rev-vdW-DF2 made the structures and vibrations, from starts that learned potentials proposed, and r²SCAN+rVV10, optB88-vdW and RPBE are single points on those structures. optB88-vdW is close kin to rev-vdW-DF2, so their agreement shows little. RPBE has no dispersion, so it binds large fragments too weakly, to the slab and to each other. A star marks what is adsorbed. Energies are electronic, with no zero-point energy unless they say so. PET-MAD ran with D3 dispersion. The slab is Mo100, with its lowest 50 atoms held, in a cell of 1.75 nm² by 25 Å, with a dipole correction. Its k-mesh is 2×2 shifted for structures and 3×3 for energies, which are extrapolated from a Gaussian smearing of 0.2 eV. Each energy had a search for lower electronic states. rev-vdW-DF2's also tested for a magnet, and the other methods have spin only where it found one. In a bond or a structure the slab's atoms are marked (s) and the layer's (l), and z is from the slab's highest atom under the layer alone. Atoms count as bonded within 1.22 times the sum of their covalent radii plus 0.1 Å, and hollows of different stacking aren't told apart. Wavenumbers are with the slab held still, so by the reduced mass the stretch of a bond to one of its atoms is too low, by up to about half where that atom is much the lighter. The layer is held still too, so the stretch of a heavy atom's bond to one of its light atoms can be several times too low. The layer's copies are spectators, and whatever the equation names is added to them. Every structure has that same count, which stay whole on the slab but are arranged anew, and its energy is taken against the layer alone, as its own search arranged it, which needn't be the lowest way. What is added can squeeze the spectators into the rest of a small cell, which can cost more than on a wide face at this coverage. Only a metal atom that is added, bare or in a complex, may bond to spectators, and not if one of its ligands is their like. Any other bond to one counts as another species, and so as another step. Whether such a layer would form, or last at a process's temperature, isn't tested here.", "the_layer_alone_in_rev-vdW-DF2": {"copies_by_their_bonds": {"N to 3 Mo": 5}}, "known_errors": ["Against 9 binding energies of H, O and small molecules on Ru, Rh and Ir, derived from measurements, the mean absolute error was 0.33 eV (29% of the mean size) in rev-vdW-DF2, 0.49 (43%) in r²SCAN+rVV10, 0.33 (29%) in optB88-vdW and 0.29 (25%) in RPBE. In rev-vdW-DF2, all of them were too strong. RPBE's error is mostly that of NH₃ and two alkanes, which it binds too weakly or not at all. In rev-vdW-DF2, 7 differences between them of over 0.2 eV (0.61 on average) were 25% off, and 100% had the right sign. So rev-vdW-DF2 missed our pass mark (0.2 eV and 25%, with differences under 50% off and 85% right in sign). Trends between faces are barely tested. No measured case had a halogen, a precursor or a large ligand, or was on Mo or a compound.", "That check is of clean faces. Among spectators only two values were checked, water's binding among O on Ru and CO's barrier to burning among O on Rh (with 0.44 of a layer, against the measured 0.5), and the mean absolute error was 0.18 eV (20% of the mean size) in rev-vdW-DF2, 0.33 (37%) in r²SCAN+rVV10, 0.18 (21%) in optB88-vdW and 0.27 (30%) in RPBE. These are too few for a pass.", "A lower arrangement may exist. A fragment that is no step's reactant has seldom had such a start.", "Of 161 random states and tops on covered faces, a search twice as long from another seed found one lower by over 0.1 eV for 29 (18%), by 1.12 eV at most, and only a higher one for 25. It found one for 1 of the 2 that had none.", "In 14 random cases with no spin in the narrower cells, VASP's r²SCAN+rVV10 gave the saddles' heights over their two ends within 0.008 eV of this program's on average (1.0% of their mean size), and 0.04 eV at worst."], "search": "The learned potential PET-MAD relaxed 73 starts, and then 32 changes to the lowest. Some were set aside, as it bonded to a spectator (3 starts). Another learned potential relaxed the lowest again. DFT relaxed 4 of the proposed structures.", "reaction": "2 NH3(g) → NH2NH* + 1.5 H2(g)", "its_energy_eV": {"covered": {"rev-vdW-DF2": 0.0, "r²SCAN+rVV10": 0.07, "optB88-vdW": -0.04, "RPBE": 1.25, "range": "1.29 eV, 379% of their mean size (0.11 eV without RPBE)", "signs": "differ"}, "clean": {"rev-vdW-DF2": -0.38, "r²SCAN+rVV10": -0.35, "optB88-vdW": -0.4, "RPBE": 0.56}}, "rise_from_the_clean_face_eV": {"rev-vdW-DF2": 0.39, "r²SCAN+rVV10": 0.42, "optB88-vdW": 0.36, "RPBE": 0.69, "range": "0.33 eV, 71% of their mean size (0.06 eV without RPBE)", "signs": "agree"}, "in_rev-vdW-DF2": {"bonded": "N to 2 Mo; N to 1 Mo", "bonded_on_the_clean_face": "N to 2 Mo; N to 1 Mo", "bonds_to_the_slab_Å": {"N1–Mo(s)": [2.15, 2.21], "N3–Mo(s)": [2.26]}, "own_bonds_Å": {"N1–H2": 1.03, "N1–N3": 1.45, "N3–H4": 1.03, "N3–H5": 1.03}, "bader_charge_e": -0.51, "bader_charges_e": {"N1": -0.84, "H2": 0.35, "N3": -0.75, "H4": 0.37, "H5": 0.37}, "work_function_eV": {"the_layer_alone": 3.5, "with_it": 3.27}, "wavenumbers_cm-1": "217 245 352 379 468 565 673 888 1066 1205 1308 1544 3285 3293 3369", "to_the_nearest_spectators_Å": ["H5–H(l) 1.92", "H4–H(l) 1.93", "H2–H(l) 2.17"], "structure_Å": "N1 0.00 0.00 1.63; H2 0.63 0.11 2.44; N3 -1.21 -0.70 2.02; H4 -1.79 -0.13 2.65; H5 -0.96 -1.58 2.49; Mo(s) 0.79 -1.02 -0.09; Mo(s) -0.17 1.47 -0.01; Mo(s) -2.08 -0.96 -0.05; H(l) -0.94 -3.40 3.09; H(l) -1.33 1.64 3.27; H(l) 2.50 1.10 2.92"}, "notes": ["Some of the clean face's values are from a cell of another width."], "run_times": ["a search for a fragment's layers with the learned potential PET-MAD (226 atoms): 4,236 s on 16 vCPUs (AMD EPYC).", "anneals by molecular dynamics, and relaxations with a learned potential, and not DFT (170 atoms): 142 s on one shared H100.", "relaxations with a learned potential, and not DFT, 2 runs (170 to 175 atoms): 2 s each on one shared H100.", "rev-vdW-DF2 relaxation of a slab in our DFT code, 8 runs (170 to 175 atoms): 277 to 563 s each on 16 vCPUs (AMD EPYC, Intel Xeon).", "a run of our DFT code that needed more memory, 2 runs (170 to 175 atoms): 297 to 390 s each on 16 vCPUs (AMD EPYC).", "rev-vdW-DF2 single point on a slab in our DFT code, with a search for lower electronic states, 2 runs (170 to 175 atoms): 261 to 303 s each on 32 vCPUs (AMD EPYC).", "a search for a fragment's poses with the learned potential PET-MAD (105 atoms): 200 s on 16 vCPUs (Intel Xeon).", "a search for a fragment's poses among spectators with the learned potential PET-MAD (175 atoms): 1,124 s on 16 vCPUs (Intel Xeon).", "r²SCAN+rVV10 single point on a slab in our DFT code, with a search for lower electronic states, 2 runs (170 to 175 atoms): 345 to 426 s each on 16 vCPUs (AMD EPYC, Intel Xeon).", "optB88-vdW single point on a slab in our DFT code, with a search for lower electronic states, 2 runs (170 to 175 atoms): 108 to 327 s each on 16 vCPUs (AMD EPYC, Intel Xeon).", "RPBE single point on a slab in our DFT code, with a search for lower electronic states, 2 runs (170 to 175 atoms): 94 to 95 s each on 16 vCPUs (AMD EPYC).", "rev-vdW-DF2 single point on a slab in our DFT code, with a search for lower electronic states (170 atoms): 82 s on 16 vCPUs (AMD EPYC).", "rev-vdW-DF2 force constants of an adsorbate by finite differences in our DFT code (175 atoms): 3,418 s on 16 vCPUs (Intel Xeon)."]}